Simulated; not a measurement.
{"formula": "C22H32N12O10Zn", "space_group": "P-1", "property": "effective masses", "method": {"name": "r²SCAN+rVV10 without spin–orbit coupling or phonons, as the bare bands' conductivity masses, averaged over each edge's carriers at 300 K", "program": "The DFT code and BoltzTraP2 26.3.1"}, "notes": ["A carrier's mass is the harmonic mean over directions.", "The distance to the next band is the least at one k-point, among the states within 0.1 eV of the edge.", "A density-of-states mass gives the effective density of states at 300 K, and can lie under the conductivity mass where a band isn't parabolic.", "Values are capped at 50 mₑ. A heavier mass is only rough, and the interpolation's noise can make it far too light.", "Coordinates of k are in the reciprocal axes of the conventional cell.", "The remaining notes are on the crystal's structure and ground state.", "In a crystal of molecules, the gap in r²SCAN+rVV10 was typically 35 to 45% narrower than by G₀W₀ in our tests."], "values": {"electron_mass_mₑ": "over 50", "electron_masses_by_direction_mₑ": {"at 3° from a": "over 50", "at 15° from b": "over 50", "at 3° from the normal to the ab plane": "over 50"}, "electron_density_of_states_mass_mₑ": 18, "effective_density_of_conduction_states_at_300_K_per_cm3": 1.9e+21, "conduction_bottom_at": "zone-boundary point k = (0.5, 0, 0)", "distance_to_the_next_conduction_band_eV": 0.56, "hole_mass_mₑ": 10, "hole_masses_by_direction_mₑ": {"at 4° from c": 6.9, "at 9° from the normal to the ac plane": 8.8, "at 13° from the normal to the bc plane": 24}, "hole_density_of_states_mass_mₑ": 6.8, "effective_density_of_valence_states_at_300_K_per_cm3": 4.5e+20, "valence_top_at": "zone-boundary point k = (0, 0.5, −0.5)", "distance_to_the_next_valence_band_eV": 0.01}, "structure": {"cell": {"a": 8.368, "b": 8.742, "c": 10.787, "alpha": 110.33, "beta": 107.41, "gamma": 102.51}, "sites": [["Zn", "1a", 0, 0, 0], ["C", "2i", 0.0679, 0.2839, 0.4528], ["C", "2i", 0.1149, 0.4951, 0.887], ["C", "2i", 0.1831, 0.1688, 0.6241], ["C", "2i", 0.2556, 0.4598, 0.9639], ["C", "2i", 0.289, 0.6401, 0.8068], ["C", "2i", 0.3325, 0.1309, 0.6933], ["C", "2i", 0.3311, 0.7339, 0.4481], ["C", "2i", 0.362, 0.2633, 0.4976], ["C", "2i", 0.4226, 0.5168, 0.9599], ["C", "2i", 0.4362, 0.6067, 0.876], ["C", "2i", 0.4866, 0.1641, 0.6684], ["O", "2i", 0.0426, 0.1485, 0.6419], ["O", "2i", 0.072, 0.9245, 0.1674], ["O", "2i", 0.1219, 0.2662, 0.1551], ["O", "2i", 0.2405, 0.011, 0.9877], ["O", "2i", 0.3695, 0.3161, 0.4073], ["N", "2i", 0.1294, 0.5858, 0.8113], ["N", "2i", 0.2107, 0.2367, 0.5289], ["N", "2i", 0.3596, 0.0626, 0.7895], ["N", "2i", 0.396, 0.8827, 0.2522], ["N", "2i", 0.4787, 0.9441, 0.1799], ["N", "2i", 0.5036, 0.2299, 0.5734], ["H", "2i", -0.017, 0.4478, 0.8858], ["H", "2i", 0.0062, 0.8141, 0.6597], ["H", "2i", 0.0213, 0.7091, 0.4919], ["H", "2i", 0.0074, 0.898, 0.2238], ["H", "2i", 0.0311, 0.3124, 0.1789], ["H", "2i", 0.1263, 0.41, 0.4563], ["H", "2i", 0.1858, 0.9049, 0.2021], ["H", "2i", 0.2065, 0.2775, 0.2462], ["H", "2i", 0.2307, 0.3869, 0.0236], ["H", "2i", 0.2633, 0.8195, 0.4235], ["H", "2i", 0.2756, 0.0272, 0.912], ["H", "2i", 0.2432, 0.5981, 0.3762], ["H", "2i", 0.3002, 0.7162, 0.7468], ["H", "2i", 0.3364, 0.9904, 0.0524], ["H", "2i", 0.3649, 0.7577, 0.5603], ["H", "2i", 0.4396, 0.3443, 0.1332]], "relaxed_in": "r²SCAN+rVV10", "starting_structure": "a measured one from the Crystallography Open Database"}, "ground_state": {"method": "r²SCAN+rVV10", "program": "dft", "energy_above_hull_meV_per_atom": 180, "magnetic_order": "none"}, "notes_on_the_results": {"notes": ["Electrons, whose edge lies at the zone-boundary point k = (0.5, 0, 0): 59 mₑ at 3° from a, 150 at 15° from b and 1200 at 3° from the normal to the ab plane, with a harmonic mean of 120. Their density-of-states mass, with all bands and valleys, is 17.8 mₑ. At the edge's own wavevector, the next band lies 0.65 eV higher. Among the states within 0.1 eV of the edge, that vertical distance falls to about 0.56 eV.", "The remaining notes are on the crystal's structure and ground state.", "Its volume ends 5% smaller than in the measured structure from which it began. The calculation leaves out thermal and zero-point expansion."], "on_the_method": {"known_error": "We have no test on crystals of molecules or on bands as narrow as its electrons' and holes', whose masses depend strongly on the functional, and whose real carriers often hop as small polarons."}}, "run_times": {"this_property": ["r²SCAN+rVV10 single point with band energies, 6 runs (77 atoms, 18 k-points): from 15 s (bands at 1 k-point) to 1.9 min (bands at 320 k-points) on 16 vCPUs (Intel Xeon), summing to 6.3 min.", "BoltzTraP2, band interpolation and Boltzmann transport (77 atoms, 3 bands, 315 irreducible k-points): 4 s on 4 vCPUs (AMD EPYC).", "Together these used 1.7 vCPU-hours."]}}